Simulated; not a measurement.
{"formula": "Ga3AlO6", "space_group": "P-1", "property": "infrared spectrum", "method": {"name": "r²SCAN, from the harmonic vibrations at Γ and the Born charges", "program": "dft", "known_error": "In our tests of r²SCAN on 200 measured infrared and Raman lines of 41 crystals, half of the frequencies were within 1.6% and nine in ten within 7%, soft ones worst, but no intensity was compared with a measurement."}, "notes": ["By symmetry, the optical modes are 30Ag, seen in Raman spectra alone; and 27Au, seen in infrared spectra alone.", "The lines are at their harmonic, transverse frequencies. Stability away from Γ wasn't calculated. Intensities are areas, averaged over directions and for a mole of the formula as it's written. A relative one has the largest as 100, and is null where symmetry forbids the line. Only the main shares of the kinetic energy are given. A line with no motion named may still stretch bonds.", "The remaining notes are on the crystal's structure and ground state.", "The gap in r²SCAN is typically 20 to 30% too narrow, by our tests."], "structure": {"cell": {"a": 6.001, "b": 6.244, "c": 6.498, "alpha": 71.31, "beta": 62.51, "gamma": 76.06}, "sites": [["Ga", "2i", 0.0764, 0.3186, 0.1892], ["Ga", "2i", 0.1054, 0.1787, 0.7049], ["Ga", "2i", 0.401, 0.8149, 0.2957], ["Al", "2i", 0.4206, 0.6808, 0.8207], ["O", "2i", 0.0618, 0.6551, 0.0613], ["O", "2i", 0.1294, 0.9929, 0.248], ["O", "2i", 0.2335, 0.3286, 0.3884], ["O", "2i", 0.2851, 0.6709, 0.6145], ["O", "2i", 0.3706, 0.998, 0.7633], ["O", "2i", 0.4497, 0.352, 0.9365]], "relaxed_in": "r²SCAN", "starting_structure": "an ordered model of a disordered alloy, made by putting other elements into a structure from the Materials Project or the Crystallography Open Database and relaxing it with the learned potential PET-OMat"}, "values": {"infrared_active_lines": 27, "strongest_line_cm-1": 583, "its_intensity_km_per_mol": 1391, "total_intensity_km_per_mol": 6774, "highest_polar_longitudinal_frequency_cm-1": 816, "lines": [{"frequency_cm-1": 117, "symmetry": "Ag", "relative_intensity": null, "raman_active": true, "kinetic_energy": "Ga 86%"}, {"frequency_cm-1": 123, "symmetry": "Ag", "relative_intensity": null, "raman_active": true, "kinetic_energy": "Ga 88%"}, {"frequency_cm-1": 145, "symmetry": "Au", "relative_intensity": 0, "raman_active": false, "kinetic_energy": "Ga 80%, O 17%"}, {"frequency_cm-1": 156, "symmetry": "Ag", "relative_intensity": null, "raman_active": true, "kinetic_energy": "Ga 87%"}, {"frequency_cm-1": 167, "symmetry": "Au", "relative_intensity": 0, "raman_active": false, "kinetic_energy": "Ga 84%"}, {"frequency_cm-1": 169, "symmetry": "Ag", "relative_intensity": null, "raman_active": true, "kinetic_energy": "Ga 78%"}, {"frequency_cm-1": 177, "symmetry": "Ag", "relative_intensity": null, "raman_active": true, "kinetic_energy": "Ga 85%"}, {"frequency_cm-1": 184, "symmetry": "Au", "relative_intensity": 7, "raman_active": false, "kinetic_energy": "Ga 65%, O 24%"}, {"frequency_cm-1": 202, "symmetry": "Ag", "relative_intensity": null, "raman_active": true, "kinetic_energy": "Ga 69%, O 19%"}, {"frequency_cm-1": 204, "symmetry": "Au", "relative_intensity": 6, "raman_active": false, "kinetic_energy": "Ga 74%, O 22%"}, {"frequency_cm-1": 211, "symmetry": "Ag", "relative_intensity": null, "raman_active": true, "kinetic_energy": "Ga 62%, O 34%"}, {"frequency_cm-1": 216, "symmetry": "Ag", "relative_intensity": null, "raman_active": true, "kinetic_energy": "Ga 47%, O 37%, Al 16%"}, {"frequency_cm-1": 224, "symmetry": "Au", "relative_intensity": 15, "raman_active": false, "kinetic_energy": "Ga 48%, O 44%"}, {"frequency_cm-1": 237, "symmetry": "Au", "relative_intensity": 11, "raman_active": false, "kinetic_energy": "Ga 59%, O 32%"}, {"frequency_cm-1": 256, "symmetry": "Ag", "relative_intensity": null, "raman_active": true, "kinetic_energy": "Ga 44%, O 34%, Al 21%"}, {"frequency_cm-1": 282, "symmetry": "Ag", "relative_intensity": null, "raman_active": true, "kinetic_energy": "O 86%"}, {"frequency_cm-1": 290, "symmetry": "Au", "relative_intensity": 18, "raman_active": false, "kinetic_energy": "O 75%, Ga 22%"}, {"frequency_cm-1": 301, "symmetry": "Au", "relative_intensity": 2, "raman_active": false, "kinetic_energy": "O 56%, Ga 43%"}, {"frequency_cm-1": 307, "symmetry": "Au", "relative_intensity": 38, "raman_active": false, "kinetic_energy": "O 82%, Ga 18%", "motion": "stretches Ga–O"}, {"frequency_cm-1": 318, "symmetry": "Ag", "relative_intensity": null, "raman_active": true, "kinetic_energy": "O 86%"}, {"frequency_cm-1": 329, "symmetry": "Au", "relative_intensity": 3, "raman_active": false, "kinetic_energy": "O 73%, Ga 19%"}, {"frequency_cm-1": 336, "symmetry": "Au", "relative_intensity": 4, "raman_active": false, "kinetic_energy": "O 63%, Ga 25%"}, {"frequency_cm-1": 337, "symmetry": "Ag", "relative_intensity": null, "raman_active": true, "kinetic_energy": "Ga 76%, O 23%"}, {"frequency_cm-1": 365, "symmetry": "Au", "relative_intensity": 0, "raman_active": false, "kinetic_energy": "Ga 41%, Al 33%, O 26%"}, {"frequency_cm-1": 368, "symmetry": "Ag", "relative_intensity": null, "raman_active": true, "kinetic_energy": "O 96%"}, {"frequency_cm-1": 391, "symmetry": "Ag", "relative_intensity": null, "raman_active": true, "kinetic_energy": "O 77%"}, {"frequency_cm-1": 397, "symmetry": "Ag", "relative_intensity": null, "raman_active": true, "kinetic_energy": "O 54%, Al 27%, Ga 19%"}, {"frequency_cm-1": 401, "symmetry": "Au", "relative_intensity": 2, "raman_active": false, "kinetic_energy": "O 62%, Ga 21%, Al 17%"}, {"frequency_cm-1": 402, "symmetry": "Ag", "relative_intensity": null, "raman_active": true, "kinetic_energy": "O 50%, Al 36%", "motion": "stretches Al–O and Ga–O"}, {"frequency_cm-1": 441, "symmetry": "Au", "relative_intensity": 27, "raman_active": false, "kinetic_energy": "O 75%, Ga 21%", "motion": "stretches Ga–O"}, {"frequency_cm-1": 448, "symmetry": "Ag", "relative_intensity": null, "raman_active": true, "kinetic_energy": "O 62%, Ga 24%"}, {"frequency_cm-1": 458, "symmetry": "Au", "relative_intensity": 5, "raman_active": false, "kinetic_energy": "Al 42%, O 40%, Ga 18%"}, {"frequency_cm-1": 469, "symmetry": "Ag", "relative_intensity": null, "raman_active": true, "kinetic_energy": "O 93%"}, {"frequency_cm-1": 469, "symmetry": "Au", "relative_intensity": 75, "raman_active": false, "kinetic_energy": "O 76%, Al 17%", "motion": "stretches Ga–O"}, {"frequency_cm-1": 484, "symmetry": "Ag", "relative_intensity": null, "raman_active": true, "kinetic_energy": "Al 44%, O 40%, Ga 16%"}, {"frequency_cm-1": 498, "symmetry": "Au", "relative_intensity": 27, "raman_active": false, "kinetic_energy": "O 67%, Al 21%", "motion": "stretches Al–O"}, {"frequency_cm-1": 504, "symmetry": "Au", "relative_intensity": 63, "raman_active": false, "kinetic_energy": "Al 56%, O 40%", "motion": "stretches Al–O"}, {"frequency_cm-1": 510, "symmetry": "Ag", "relative_intensity": null, "raman_active": true, "kinetic_energy": "O 73%, Al 18%"}, {"frequency_cm-1": 516, "symmetry": "Ag", "relative_intensity": null, "raman_active": true, "kinetic_energy": "O 52%, Al 45%", "motion": "stretches Al–O"}, {"frequency_cm-1": 549, "symmetry": "Au", "relative_intensity": 5, "raman_active": false, "kinetic_energy": "O 92%", "motion": "stretches Ga–O"}, {"frequency_cm-1": 583, "symmetry": "Au", "relative_intensity": 100, "raman_active": false, "kinetic_energy": "O 83%", "motion": "stretches Ga–O"}, {"frequency_cm-1": 588, "symmetry": "Ag", "relative_intensity": null, "raman_active": true, "kinetic_energy": "O 95%"}, {"frequency_cm-1": 625, "symmetry": "Ag", "relative_intensity": null, "raman_active": true, "kinetic_energy": "O 90%", "motion": "stretches Ga–O"}, {"frequency_cm-1": 635, "symmetry": "Au", "relative_intensity": 2, "raman_active": false, "kinetic_energy": "O 94%", "motion": "stretches Ga–O"}, {"frequency_cm-1": 647, "symmetry": "Ag", "relative_intensity": null, "raman_active": true, "kinetic_energy": "O 89%", "motion": "stretches Ga–O"}, {"frequency_cm-1": 651, "symmetry": "Ag", "relative_intensity": null, "raman_active": true, "kinetic_energy": "O 86%", "motion": "stretches Ga–O"}, {"frequency_cm-1": 662, "symmetry": "Au", "relative_intensity": 38, "raman_active": false, "kinetic_energy": "O 88%", "motion": "stretches Ga–O"}, {"frequency_cm-1": 666, "symmetry": "Ag", "relative_intensity": null, "raman_active": true, "kinetic_energy": "O 91%", "motion": "stretches Ga–O"}, {"frequency_cm-1": 678, "symmetry": "Au", "relative_intensity": 0, "raman_active": false, "kinetic_energy": "O 93%", "motion": "stretches Ga–O"}, {"frequency_cm-1": 678, "symmetry": "Ag", "relative_intensity": null, "raman_active": true, "kinetic_energy": "O 91%", "motion": "stretches Ga–O and Al–O"}, {"frequency_cm-1": 709, "symmetry": "Au", "relative_intensity": 24, "raman_active": false, "kinetic_energy": "O 95%", "motion": "stretches Ga–O"}, {"frequency_cm-1": 719, "symmetry": "Ag", "relative_intensity": null, "raman_active": true, "kinetic_energy": "O 94%", "motion": "stretches Ga–O"}, {"frequency_cm-1": 729, "symmetry": "Au", "relative_intensity": 0, "raman_active": false, "kinetic_energy": "O 94%", "motion": "stretches Ga–O"}, {"frequency_cm-1": 739, "symmetry": "Au", "relative_intensity": 0, "raman_active": false, "kinetic_energy": "O 95%", "motion": "stretches Ga–O"}, {"frequency_cm-1": 753, "symmetry": "Ag", "relative_intensity": null, "raman_active": true, "kinetic_energy": "O 96%", "motion": "stretches Ga–O"}, {"frequency_cm-1": 754, "symmetry": "Au", "relative_intensity": 12, "raman_active": false, "kinetic_energy": "O 97%", "motion": "stretches Ga–O"}, {"frequency_cm-1": 780, "symmetry": "Ag", "relative_intensity": null, "raman_active": true, "kinetic_energy": "O 96%", "motion": "stretches Ga–O"}]}, "ground_state": {"method": "r²SCAN", "program": "dft", "energy_above_hull_meV_per_atom": 3, "magnetic_order": "none"}, "notes_on_the_results": {"notes": ["The Born charges, as means over directions and each element's atoms, are 2.99 for Ga, 3.11 for Al and −2.01 for O."]}, "run_times": {"this_property": ["r²SCAN DFPT Γ-point phonons, permittivity and Born charges with their ground state (20 atoms, 48 k-points, 48-point k-mesh for the density and further k-points of its own for the field's response): 53 s on 16 vCPUs (AMD EPYC)."]}}